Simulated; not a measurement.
{"formula": "HfOS", "space_group": "P2_13", "property": "point defect", "of": {"defect": "interstitial H"}, "method": {"name": "HSE06 supercell at one k-point, with the atoms held where r²SCAN left them after a search in PBEsol, and corrected for its size", "program": "VASP 6.6.1, with our DFT code for the band gap and the permittivities, and pydefect 0.10.1 for the correction", "known_error": "Hydrogen's levels were 0.09 eV from measured ones on average in eight semiconductors, though in wide gaps it came out deep where a shallow state is also seen."}, "notes": ["Charges from +1 to −1 were calculated, in a supercell of 48 atoms whose images lie 9.8 Å apart. There, at one mean-value k-point, away from Γ, VASP relaxed eleven defect structures with PBEsol, and then, with r²SCAN, the best at each charge that the defect held. A relaxation stops, often at its first step in the second functional, once it is predicted to gain under 4 meV more in the first or 8 meV in the second, and that gain is counted. One that runs out of steps may have up to 50 meV left. The size correction (after Kumagai and Oba) uses a static permittivity of 15.4.", "Only its likeliest places were calculated, so a lower one may have been missed. Only the nearest neighbours are listed, so longer bonds may be left out.", "The remaining notes are on the crystal's structure and ground state.", "The gap in r²SCAN is typically 20 to 30% too narrow, by our tests.", "With spin–orbit coupling a gap in r²SCAN is usually too narrow, so it needn't be nearer the real one than the gap without."], "caution": "Some of these results are doubtful; see the notes after them.", "structure": {"cell": {"a": 5.681}, "sites": [["Hf", "4a", 0.32, 0.32, 0.32], ["O", "4a", 0.9048, 0.9048, 0.9048], ["S", "4a", 0.5812, 0.5812, 0.5812]], "relaxed_in": "r²SCAN", "starting_structure": "a calculated one from the Materials Project"}, "values": {"host_band_gap_eV": 4.01, "stable_charges": [1, -1], "transition_levels": [{"charges": "+1/-1", "above_valence_band_eV": 2.95, "below_conduction_band_eV": 1.06}]}, "ground_state": {"method": "r²SCAN", "program": "our DFT code", "energy_above_hull_meV_per_atom": 0, "magnetic_order": "none"}, "notes_on_the_results": {"notes": ["VASP then ran HSE06 on three of the defect's structures and on the perfect cell, with the atoms held. Those are the states that were stable in r²SCAN or might become so, and the hybrid hasn't tested any other charge. The valence-band top is the perfect cell's highest level, moved by r²SCAN's step from its k-point to the true top, and the gap of 4.0 eV is HSE06's by our DFT code. These values leave out spin–orbit coupling, which narrows the ground state's gap by 0.11 eV.", "As the Fermi level rises through the gap, the defect's charge goes from +1 to −1. (+1/−1) lies 2.95 eV above the valence-band top and 1.06 eV below the conduction-band bottom. It takes more than one electron at once (negative U), and there the charge 0 lies 0.75 eV higher.", "Counting from the valence-band top, the study from r²SCAN's energies, in the same gap, has (+1/−1) at 2.84 eV.", "At a charge of +1, it has 1 O at 1.00 Å. At a charge of −1, it has 2 Hf at 1.82 to 1.93 Å, 1 O at 2.02 Å and 1 S at 2.12 Å.", "HSE06 often makes so wide a gap too narrow, by a few tenths of an eV or, in the widest, by over 2 eV, so levels may lie further from one edge or both than is given, and one just inside the true gap may be missed.", "The remaining notes are on the crystal's structure and ground state.", "Learned potentials relaxed some other structures of this formula and put them higher, and DFT didn't calculate them, so one may still be lower."]}, "run_times": {"this_property": ["Our DFT code, r²SCAN single point (12 atoms, 54 k-points): 14 s on 4 vCPUs (Intel Xeon).", "Our DFT code, HSE06 single point with band energies (12 atoms, 32 k-points, bands at 2 k-points): 25 s on 16 vCPUs (AMD EPYC).", "Our DFT code, r²SCAN single point with band energies (12 atoms, 5×5×5 k-mesh, bands at 4 k-points): 9 s on 4 vCPUs (AMD EPYC).", "Our DFT code, r²SCAN DFPT Γ-point phonons, permittivity and Born charges with their ground state (12 atoms, 54 k-points, further k-points of its own for the field's response): 19 s on 16 vCPUs (AMD EPYC).", "pydefect, finite-size charge corrections, 16 runs: 2 to 4 s each on 4 vCPUs, summing to 44 s.", "Its runs, timed or not, include those on the perfect crystal, and the semilocal search for the defect's structures."]}}